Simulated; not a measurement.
{"formula": "ScZrN2", "space_group": "P4/mmm", "property": "plasma frequency and Fermi velocity", "method": {"name": "r²SCAN", "program": "The DFT code and BoltzTraP2 26.3.1", "known_error": "In our tests on 28 metals, its plasma frequencies missed the measured ones by 13% in the median and were mostly too high, most of all in the magnets Fe and FeSn, at 1.7 and 2.6 times the measured."}, "notes": ["BoltzTraP2 interpolated the bands from 366 irreducible k-points. The sums over the Fermi surface are at 300 K, without spin–orbit coupling. The plasma frequency is Drude's, unscreened. All electrons are taken to have one mean free path λ, which isn't calculated. Correlations that make electrons heavier are left out."], "structure": {"cell": {"a": 3.213, "c": 4.532}, "sites": [["Sc", "1a", 0, 0, 0], ["Zr", "1d", 0.5, 0.5, 0.5], ["N", "1b", 0, 0, 0.5], ["N", "1c", 0.5, 0.5, 0]], "relaxed_in": "r²SCAN", "starting_structure": "a calculated one, made by putting other elements into a structure from the Materials Project or the Crystallography Open Database and relaxing it with the learned potential PET-OMat"}, "values": {"plasma_frequency_eV": 6.53, "rms_fermi_velocity_1e5_m_per_s": 9.43, "resistivity_times_mean_free_path_1e-16_ohm_m2": 11.1, "lowest_plasma_frequency_eV": 6.5, "highest_plasma_frequency_eV": 6.55, "resistivity_times_mean_free_path_along_best_axis_1e-16_ohm_m2": 11.0, "resistivity_times_mean_free_path_along_worst_axis_1e-16_ohm_m2": 11.2}, "ground_state": {"method": "r²SCAN", "program": "dft", "energy_above_hull_meV_per_atom": 0, "magnetic_order": "none"}, "notes_on_the_results": {"notes": ["The plasma frequency is 6.55 eV in the ab plane and 6.50 along c, with a root mean square of 6.53. On their own k-mesh, these sums have 0.21 states per eV and atom at the Fermi level.", "The resistivity times λ is 11.0 × 10⁻¹⁶ Ω m² in the ab plane and 11.2 along c, with a harmonic mean of 11.1."]}, "run_times": {"this_property": ["r²SCAN single point with band energies, 3 runs (4 atoms, 864 k-points): from 7 s (bands at 144 k-points) to 12 s (bands at 320 k-points) on 4 vCPUs (AMD EPYC), summing to 28 s.", "BoltzTraP2, band interpolation and Boltzmann transport, 2 runs (4 atoms, 3 bands): 10 s (366 irreducible k-points) and 11 s (144 irreducible k-points) on 4 vCPUs (AMD EPYC).", "Together these used 3.3 vCPU-minutes."]}}